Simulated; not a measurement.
{"material": "amorphous SiO₂/largely crystalline HfO₂ with an oxide layer of 75% Zr and 25% Pb", "family": "dipole layers between amorphous silica and largely crystalline hafnia", "design": {"dopant": "Zr", "codopant": "Pb", "share": 25}, "added_cations_1e14_per_cm2": {"Pb": 1.81, "Zr": 5.44}, "method": "Learned potentials made this structure. NEP89 quenched the two films, and PET-MAD relaxed them, and then, with every mass set to 25 u, melted the middle of the stack at 5000 K, held it at 3200 K for 4.5 ps, cooled it to 1400 K in 9 ps and then to 100 K, and relaxed it. r²SCAN at 500 eV (PAW, Γ point, dipole correction) then relaxed it for up to 12 steps, towards 0.12 eV/Å. Atoms tagged 0 stayed where the potentials put them, and those tagged 2 moved as one body. The undoped stacks' and crystalline oxides' values were calculated beforehand in the DFT code, with the same PAW files. A threshold shift is the vacuum step of a blank, which is the same stack with a layer of HfO₂, less this stack's.", "check_against_measurements": "This method missed its check: for six elements, differences between mean shifts were 0.32 V off, where 0.25 was allowed and predicting no change gives 0.44. That supports a large change's direction, and not its size. The other quantities are unchecked. No measured shift was compared for Pb. No measured shift was compared for Zr.", "limits": "There is no silicon channel, gate metal or fixed charge, and the layer was put at the interface by hand. The potentials have no explicit long-range electrostatics. PET-MAD's energies favour large dipoles more than r²SCAN's do, so it probably exaggerates differences between layers. The slab's free faces can set its gap. The melt's height is fixed by an assumed volume for each oxide, which the added thickness mostly repeats.", "note": "This is one small glass. Its step scatters from glass to glass by 0.6 to 1.2 V, depending on the layer, so only the mean of many is a prediction. A state's shares are as the DFT code divides it among the atoms, and another division would give other shares.", "zero_of_the_shifts": "The blank only adds HfO₂ to HfO₂, which should shift nothing, yet its vacuum step lies 0.26 ± 0.05 V from that of the stack with no layer, for an unknown cause. So the zero of these shifts is unsure by about that much, and those from the blank were mostly more negative than the measured ones. This layer's mean shift is negative from the blank and positive from the stack with no layer, so the calculation doesn't show which way it moves a threshold.", "threshold_shift_of_all_cells_V": {"mean": -0.246, "standard_error": 0.059, "cells": 128, "mean_from_the_stack_with_no_layer": 0.019}, "r2SCAN": {"vacuum_step_hafnia_less_silica_eV": -0.877, "slab_gap_eV": 3.694, "highest_filled_state_shares": {"O": 0.95, "Si": 0.01, "Hf": 0.03, "Zr": 0.01, "Pb": 0.0}, "lowest_empty_state_shares": {"O": 0.41, "Si": 0.01, "Hf": 0.06, "Zr": 0.07, "Pb": 0.45}, "threshold_shift_V": -0.129, "largest_force_left_eV_per_angstrom": 0.063, "dopants": {"Pb": {"effective_coordination_number": 3.94, "oxygen_bond_angstrom": 2.411, "share_of_its_oxygens_on_Si": 0.5, "share_of_its_oxygens_on_Hf": 0.5}, "Zr": {"effective_coordination_number": 5.62, "oxygen_bond_angstrom": 2.089, "share_of_its_oxygens_on_Si": 0.33, "share_of_its_oxygens_on_Hf": 0.73}}, "Si_O_Si_bridges": 43, "oxygens_on_one_Si": 10, "O_O_bonds": 0}, "structure_from_the_learned_potentials": {"cell_angstrom": [10.5, 10.5, 29.0], "elements": "O Si O Si O O O O O O Si O Si O O O O Si O Si O O O Si O O Si O O O O Si Si Si O O Si O Si O O O O O O O Si Si Si O Si O Si Si O Si O O O O Si O Si Si O O O O O O Si O O Hf O O Hf Hf Hf Hf O Hf O O Hf O Hf Hf Hf Hf O Hf O O O Hf O O Hf Hf O O O O O O O O O O O Hf Hf O O O O O Hf O Hf Hf O Hf Hf O O O Hf O O O O O O O Hf O O O O O O O Zr Pb O Zr O O O Zr Zr O O O Zr O O O O Pb Zr O O O", "tags": "0111001110100100101001000110011000001110001100011101000001111011111110112112122221121222211112211221122221221212112122212112111222211211111212111111111111111111111111", "positions_angstrom": [[3.092, 1.121, 7.5], [9.983, 8.966, 12.649], [7.554, 7.003, 10.902], [4.126, 0.838, 13.198], [2.183, 6.984, 5.709], [3.866, 6.94, 7.75], [1.783, 2.52, 9.09], [9.6, 8.292, 9.548], [0.29, 1.093, 11.21], [9.058, 6.115, 8.418], [1.563, 0.135, 11.322], [5.565, 9.463, 7.342], [1.804, 0.98, 8.466], [0.229, 6.219, 10.528], [3.583, 2.873, 5.686], [0.832, 9.074, 6.348], [9.12, 2.88, 10.479], [8.568, 6.41, 6.908], [2.053, 10.471, 9.754], [7.041, 9.083, 7.904], [3.903, 4.361, 7.983], [10.0, 7.351, 12.943], [1.005, 6.893, 8.021], [4.42, 4.039, 6.469], [9.868, 6.897, 6.019], [4.454, 2.18, 14.085], [5.374, 2.2, 11.031], [9.535, 0.22, 5.34], [8.294, 2.97, 7.969], [1.223, 3.522, 11.311], [2.599, 0.678, 12.49], [8.001, 0.454, 5.872], [0.483, 0.132, 6.074], [3.167, 1.306, 5.895], [6.786, 10.088, 5.134], [8.024, 4.979, 6.285], [2.459, 5.741, 14.026], [8.666, 9.266, 11.732], [6.446, 5.793, 10.794], [7.524, 7.674, 7.15], [7.779, 2.079, 5.694], [0.487, 0.898, 7.521], [7.086, 9.088, 9.508], [9.604, 4.95, 12.554], [7.997, 10.326, 7.402], [5.934, 3.531, 6.676], [3.774, 6.914, 6.105], [7.798, 3.124, 9.573], [2.452, 3.528, 10.184], [0.914, 9.268, 11.934], [7.532, 3.424, 6.618], [4.343, 10.069, 14.231], [3.947, 5.738, 8.856], [5.308, 9.598, 5.745], [4.627, 8.132, 5.394], [0.841, 7.464, 6.497], [4.285, 0.281, 5.328], [6.512, 2.092, 9.842], [5.059, 0.793, 11.838], [9.781, 9.474, 14.163], [10.345, 2.622, 11.516], [4.343, 5.45, 5.641], [10.294, 6.869, 9.136], [8.216, 8.4, 10.429], [7.207, 4.574, 10.026], [1.681, 5.956, 12.639], [2.767, 5.135, 9.886], [5.217, 6.152, 9.771], [6.06, 3.119, 12.14], [1.712, 0.873, 5.263], [0.159, 6.063, 12.127], [3.9, 2.844, 10.628], [3.754, 3.134, 21.859], [6.506, 8.468, 17.84], [0.056, 10.384, 18.075], [8.955, 8.381, 23.813], [1.194, 8.592, 18.244], [10.251, 3.13, 23.442], [2.34, 8.382, 22.341], [5.003, 3.13, 23.443], [6.475, 10.13, 22.051], [3.638, 3.038, 16.134], [4.664, 6.007, 18.147], [9.004, 6.629, 21.856], [9.124, 10.121, 19.661], [8.954, 1.383, 23.813], [10.251, 6.629, 23.441], [10.253, 10.129, 23.442], [7.588, 1.38, 22.338], [0.448, 4.837, 16.883], [5.444, 2.599, 16.969], [3.847, 3.074, 19.793], [7.654, 10.21, 18.183], [9.003, 10.129, 21.856], [3.706, 8.383, 23.817], [6.226, 4.669, 17.622], [3.181, 4.28, 14.119], [3.705, 4.887, 23.817], [2.339, 4.883, 22.342], [3.608, 6.699, 19.716], [7.279, 6.525, 18.166], [0.896, 4.88, 23.864], [3.705, 1.383, 23.816], [8.955, 4.882, 23.814], [1.226, 6.632, 22.053], [7.799, 3.178, 18.028], [9.005, 3.13, 21.855], [6.148, 8.379, 23.861], [10.267, 1.404, 20.059], [6.477, 3.13, 22.053], [10.004, 5.529, 18.525], [5.003, 10.129, 23.443], [1.246, 1.436, 18.682], [7.744, 8.445, 20.109], [6.147, 1.38, 23.864], [2.66, 1.229, 15.848], [1.226, 3.13, 22.054], [1.226, 10.132, 22.053], [7.59, 4.88, 22.338], [7.801, 1.499, 20.098], [2.338, 1.382, 22.342], [8.801, 6.658, 19.634], [10.219, 8.312, 19.642], [7.588, 8.381, 22.338], [3.993, 10.068, 19.721], [2.849, 4.844, 20.217], [5.086, 1.29, 19.87], [3.754, 10.131, 21.858], [5.002, 6.629, 23.442], [6.475, 6.63, 22.051], [3.755, 6.633, 21.857], [8.084, 4.851, 20.277], [4.988, 8.107, 16.371], [0.897, 8.38, 23.865], [5.006, 8.326, 19.4], [2.529, 1.348, 20.282], [9.103, 3.159, 19.602], [5.56, 3.85, 19.273], [7.575, 8.267, 15.999], [0.897, 1.38, 23.866], [10.344, 7.877, 16.956], [6.147, 4.879, 23.864], [2.528, 8.459, 20.188], [2.603, 10.21, 18.244], [9.058, 4.076, 14.272], [5.63, 8.05, 14.122], [3.691, 6.792, 14.322], [3.433, 6.519, 16.506], [5.013, 4.884, 15.916], [2.225, 6.799, 18.227], [9.882, 2.499, 13.085], [3.683, 9.988, 16.309], [6.483, 1.484, 18.413], [2.991, 2.489, 18.089], [10.389, 3.314, 15.624], [1.479, 6.077, 15.295], [9.348, 7.735, 15.389], [9.352, 5.681, 15.519], [5.168, 10.325, 17.733], [0.246, 3.139, 18.25], [5.851, 5.667, 12.312], [0.479, 1.199, 14.802], [5.388, 4.151, 13.662], [2.412, 8.519, 16.357], [2.489, 4.548, 16.851], [7.144, 3.936, 14.584]]}, "structure_after_r2SCAN": {"cell_angstrom": [10.5, 10.5, 29.0], "elements": "O Si O Si O O O O O O Si O Si O O O O Si O Si O O O Si O O Si O O O O Si Si Si O O Si O Si O O O O O O O Si Si Si O Si O Si Si O Si O O O O Si O Si Si O O O O O O Si O O Hf O O Hf Hf Hf Hf O Hf O O Hf O Hf Hf Hf Hf O Hf O O O Hf O O Hf Hf O O O O O O O O O O O Hf Hf O O O O O Hf O Hf Hf O Hf Hf O O O Hf O O O O O O O Hf O O O O O O O Zr Pb O Zr O O O Zr Zr O O O Zr O O O O Pb Zr O O O", "tags": "0111001110100100101001000110011000001110001100011101000001111011111110112112122221121222211112211221122221221212112122212112111222211211111212111111111111111111111111", "positions_angstrom": [[3.092, 1.121, 7.5], [10.04, 8.897, 12.561], [7.597, 6.994, 10.841], [4.137, 0.782, 13.0], [2.183, 6.984, 5.709], [3.866, 6.94, 7.75], [1.818, 2.507, 9.099], [9.625, 8.305, 9.523], [0.3, 1.017, 11.082], [9.058, 6.115, 8.418], [1.571, 0.06, 11.22], [5.565, 9.463, 7.342], [1.804, 0.98, 8.466], [0.208, 6.138, 10.436], [3.583, 2.873, 5.686], [0.832, 9.074, 6.348], [9.132, 2.831, 10.441], [8.568, 6.41, 6.908], [2.085, 10.403, 9.67], [7.041, 9.083, 7.904], [3.903, 4.361, 7.983], [9.984, 7.276, 12.819], [1.005, 6.893, 8.021], [4.42, 4.039, 6.469], [9.868, 6.897, 6.019], [4.465, 2.128, 13.866], [5.425, 2.184, 10.947], [9.535, 0.22, 5.34], [8.294, 2.97, 7.969], [1.24, 3.448, 11.31], [2.608, 0.619, 12.353], [8.001, 0.454, 5.872], [0.483, 0.132, 6.074], [3.167, 1.306, 5.895], [6.786, 10.088, 5.134], [8.024, 4.979, 6.285], [2.53, 5.725, 13.77], [8.689, 9.253, 11.713], [6.499, 5.786, 10.711], [7.524, 7.674, 7.15], [7.779, 2.079, 5.694], [0.487, 0.898, 7.521], [7.093, 9.099, 9.505], [9.642, 4.853, 12.445], [7.997, 10.326, 7.402], [5.934, 3.531, 6.676], [3.774, 6.914, 6.105], [7.814, 3.099, 9.548], [2.479, 3.517, 10.198], [0.945, 9.175, 11.804], [7.532, 3.424, 6.618], [4.409, 10.008, 13.995], [3.947, 5.738, 8.856], [5.308, 9.598, 5.745], [4.627, 8.132, 5.394], [0.841, 7.464, 6.497], [4.285, 0.281, 5.328], [6.514, 2.083, 9.726], [5.075, 0.746, 11.655], [9.927, 9.379, 14.084], [10.358, 2.532, 11.461], [4.343, 5.45, 5.641], [10.29, 6.873, 9.107], [8.24, 8.407, 10.4], [7.244, 4.565, 9.962], [1.712, 5.965, 12.423], [2.779, 5.128, 9.889], [5.247, 6.151, 9.725], [6.21, 3.03, 12.054], [1.712, 0.873, 5.263], [0.164, 5.991, 12.02], [3.956, 2.892, 10.628], [3.838, 3.13, 21.474], [6.622, 8.486, 17.585], [0.146, 10.323, 17.68], [9.039, 8.377, 23.428], [1.283, 8.532, 17.994], [10.335, 3.125, 23.056], [2.424, 8.378, 21.955], [5.087, 3.126, 23.058], [6.559, 10.126, 21.666], [3.669, 2.958, 15.824], [4.792, 5.964, 17.835], [9.088, 6.625, 21.47], [9.2, 10.155, 19.273], [9.038, 1.379, 23.428], [10.335, 6.625, 23.056], [10.337, 10.125, 23.057], [7.672, 1.376, 21.952], [0.58, 4.845, 16.639], [5.52, 2.552, 16.539], [3.954, 3.054, 19.426], [7.759, 10.248, 17.782], [9.087, 10.125, 21.471], [3.79, 8.379, 23.432], [6.355, 4.651, 17.199], [3.243, 4.264, 13.828], [3.789, 4.882, 23.432], [2.423, 4.879, 21.956], [3.711, 6.669, 19.361], [7.409, 6.476, 17.777], [0.98, 4.876, 23.478], [3.789, 1.379, 23.431], [9.039, 4.878, 23.429], [1.31, 6.628, 21.667], [7.939, 3.174, 17.617], [9.089, 3.126, 21.47], [6.232, 8.375, 23.476], [10.361, 1.387, 19.669], [6.561, 3.125, 21.667], [10.114, 5.295, 18.411], [5.087, 10.125, 23.057], [1.347, 1.383, 18.315], [7.783, 8.436, 19.633], [6.231, 1.376, 23.479], [2.647, 1.15, 15.548], [1.31, 3.126, 21.669], [1.31, 10.128, 21.668], [7.674, 4.876, 21.953], [7.895, 1.508, 19.714], [2.422, 1.377, 21.957], [8.888, 6.627, 19.259], [10.294, 8.338, 19.373], [7.672, 8.376, 21.953], [4.1, 10.067, 19.37], [2.963, 4.817, 19.842], [5.182, 1.277, 19.535], [3.838, 10.127, 21.473], [5.086, 6.625, 23.056], [6.559, 6.626, 21.666], [3.839, 6.629, 21.472], [8.083, 4.853, 19.901], [5.036, 8.081, 16.096], [0.981, 8.376, 23.48], [5.082, 8.307, 19.073], [2.629, 1.344, 19.91], [9.23, 3.227, 19.201], [5.685, 3.712, 18.805], [7.642, 8.23, 15.715], [0.981, 1.375, 23.48], [10.366, 7.589, 16.867], [6.231, 4.875, 23.478], [2.603, 8.433, 19.816], [2.686, 10.168, 17.922], [9.097, 3.967, 14.137], [5.737, 8.014, 13.868], [3.752, 6.782, 14.046], [3.526, 6.48, 16.207], [5.046, 4.9, 15.593], [2.298, 6.731, 17.911], [9.858, 2.348, 13.002], [3.733, 9.903, 16.028], [6.555, 1.523, 18.055], [3.106, 2.418, 17.74], [10.589, 3.348, 15.352], [1.548, 6.06, 15.038], [9.425, 7.623, 15.228], [9.408, 5.596, 15.346], [5.255, 10.298, 17.428], [0.38, 3.069, 17.856], [5.921, 5.628, 12.223], [0.403, 1.082, 14.86], [5.454, 4.112, 13.522], [2.423, 8.474, 16.064], [2.596, 4.512, 16.561], [7.179, 3.946, 14.56]]}, "run_times": ["melt and quench of 2 cells with the learned potential PET-MAD, 64 runs (166 atoms): 2,293 to 5,320 s each on 4 vCPUs (AMD EPYC, Intel Xeon).", "r²SCAN relaxation, 128 runs (166 atoms): 128 to 1,080 s each on 16 vCPUs (AMD EPYC, Intel Xeon).", "HSE06 single point, 4 runs (166 atoms): 468 to 737 s each on 16 vCPUs (AMD EPYC, Intel Xeon)."]}